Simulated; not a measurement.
{"property": "binding of a point defect to a dislocation", "host": "BAs", "host_structure": "zinc-blende", "dislocation": "90° Shockley partial", "burgers_vector": "1/6⟨112⟩, 1.95 Å long", "line": "⟨110⟩", "glide_plane": "{111}", "core": "As core", "form": "glide set, with the double-period reconstruction", "defect": "Cr in place of B", "series": ["Substitutes for B, and its vacancy, at the 90° Shockley partial (As core; double period) in BAs, by defect", "Cr in place of B at the dislocations of BAs, by dislocation"], "definition": "The defect's energy in the perfect crystal less that at its best place found at the core, each over the same cell without it, so that a positive value means attraction. The defect is defined by the atoms added and removed, and may take any shape. The main value has the Fermi level 15% of the way up each method's own gap, which is about as near to the middle as the clean cores stay neutral in both r²SCAN and HSE06, and on each side the charge that HSE06 makes stable there, among those found. The cores' own bands keep their filling.", "cell": "A periodic cell of 576 atoms, 13.5 Å long along the line, has two straight dislocations of opposite sign, joined by a ribbon of intrinsic stacking fault. Each lies 17 Å from the nearest other, and the cell was strained to cancel its mean stress, except along the line. The two cores are chemically unlike, and can carry opposite charges, which shifts each one's electrostatic potential. One dislocation takes the defect.", "method": "Plane-wave PAW DFT in our DFT code, at 0 K, with no vibrations or spin–orbit coupling. Every run has a cutoff of 330 eV (the middle of its fade, and below the program's default for many elements), with our DFT code's larger frozen core for As, and Gaussian smearing of 0.01 eV. r²SCAN relaxed the structures, at its own lattice. The values in HSE06 and a dielectric-dependent r²SCAN hybrid (10.7% exact exchange, which is 1/ε∞ in r²SCAN) are single points on those. Each supercell's energy follows our DFT code's search for lower electronic states, magnetic ones included. The reference is a perfect supercell of 576 atoms with the same length along the line. Forces are under 0.02 eV/Å, at the k-point (¼, ¼, ¼). Charged cells have Kumagai and Oba's correction, with r²SCAN's static permittivity (a mean of 9.4), and the two cells are aligned by the potential at the atoms farthest from the cores. A charge counts only where our own test finds its carriers bound to the defect, and not spread through the cell or along a core. A carrier that only a hybrid's own relaxation would trap is missed.", "search": "At the core the learned potential PET-OMat made 65 relaxations, from unlike sites and from random leaps. At each charge of the main search another learned potential relaxed 45 starts. DFT relaxed 14 structures: the lowest of those and some sites picked for their strain or bonding, and at other charges its own lowest and some with a bond opened. The perfect crystal was searched likewise, with 7 in DFT.", "known_errors": "This kind of calculation missed its small check against measurements. In Si, r²SCAN binds neutral O 44% and neutral B 90% more strongly than measured, and neutral Au 53% more weakly, though measurements average over sites. A weaker check of sites, mostly against images of nitride alloys, passed with 9 of 10: in eight cases in GaN, AlN and diamond (four from one experiment) r²SCAN puts the solute on the observed side of the core, as its size alone would, and in GaN it picks the dislocation that gathers more Al, but not the one that gathers more Mg. Binding energies in other hosts, and the charge levels, are unchecked. In 15 repeats, a cell with 1.8 times the atoms changed r²SCAN's binding by 0.025 eV (3%) on average, and by up to 0.08 eV (20%) for a charged dopant in GaAs. In 5, a longer line changed it by 0.016 eV (1%) on average. In 29 random cases, two searches from different seeds, one twice as wide and neither with exchanges of atoms, gave main values within 0.05 eV in 25. For a vacancy and an interstitial in SiC they differed by 0.6 and 0.7 eV (19 and 66%). In 6 cases the energy at some charge differed by over 0.1 eV, so the other charges and the levels are less sure. On 67 bindings in 14 semiconductors, r²SCAN in VASP differed by 0.024 eV (2%) on average, and at most by 0.18 eV (43%), for Cu in InP. That leaves out five in which VASP ended in another spin state, and those in which it gave no value. In 58 tests of r²SCAN, PBEsol and RPBE on small cells, these settings gave forces within 0.5% of those at 600 eV with the default cores.", "doubts": ["A charged defect's binding here includes the electrostatic potential of a charged line, which depends on the distance to the other core, and in a real crystal on its screening.", "Some of these results are doubtful; see the notes after them."], "charge": {"at_the_core": -1, "in_the_perfect_crystal": 1}, "binding_energy_eV": {"r²SCAN": 2.79, "HSE06": 2.65, "dielectric-dependent r²SCAN hybrid": 2.64}, "agreement": "All find attraction. They span 0.15 eV, or 6% of their mean size.", "by_charge": {"+1": {"r²SCAN at the core": "leaves holes in a band", "r²SCAN in the perfect crystal": "4 As at 2.30 Å, 2.0 μB"}, "0": {"r²SCAN at the core": "4 As at 2.35–2.41 Å, 3.0 μB, and metastable, as freeing carriers to a band gains 0.92 eV", "r²SCAN in the perfect crystal": "4 As at 2.29–2.33 Å, 3.0 μB"}, "−1": {"r²SCAN at the core": "5 As at 2.33–2.57 Å, 2.0 μB", "r²SCAN in the perfect crystal": "4 As at 2.30–2.34 Å, 4.0 μB", "binding_eV": {"r²SCAN": 3.7, "HSE06": 3.51}}, "−2": {"r²SCAN at the core": "5 As at 2.32–2.58 Å, 3.0 μB", "r²SCAN in the perfect crystal": "not calculated"}, "−3": {"r²SCAN at the core": "5 As at 2.32–2.63 Å, 4.0 μB, but not stable while the clean core is neutral, so the core itself may hold these carriers", "r²SCAN in the perfect crystal": "not calculated"}}, "charge_levels": {"about": "Transitions between the charges that count, in eV above the perfect crystal's valence edge, so with no shallow, hydrogen-like ones. HSE06 has only the charges that r²SCAN makes stable, or nearly so, in or near its gap, at the core or in the crystal. The core's are given only within the window in which the clean core stays neutral, as judged by the clean array's bands and by opening a bond to trap two carriers. Here it's narrowed by a deeper trap, which separate runs found by relaxing a guest's charged form without the guest.", "r²SCAN": {"crystal's_gap": 1.4, "in_the_perfect_crystal": {"+1/0": 0.3, "0/−1": 1.03}, "window": [0.11, 0.23], "at_the_core": "none found", "binding_eV_with_the_Fermi_level_at_the_window's_ends": [2.59, 2.83]}, "HSE06": {"crystal's_gap": 1.84, "in_the_perfect_crystal": {"+1/0": 0.29, "0/−1": 1.12}, "window": [0.13, 0.6], "at_the_core": {"−1/−2": 0.51}, "binding_eV_with_the_Fermi_level_at_the_window's_ends": [2.36, 3.08]}}, "by_place": {"about": "r²SCAN's binding at each unlike place that it relaxed, with the charge 0 there and in the perfect crystal. It leaves out 2 where the defect didn't hold that charge or the other dislocation changed, which may be lower.", "columns": ["x from the core's middle (Å)", "y", "the clean site's volume (% over the crystal's)", "nearest atoms", "binding (eV)"], "rows": [[2.1, 2.5, 9.9, "4 As at 2.35–2.41 Å", 1.76], [8.9, 8.5, 0.3, "4 As at 2.29–2.33 Å", 0.11, "between the dislocations"], [-2.6, -2.3, -4.3, "4 As + 1 B at 2.36–2.93 Å", -0.12]]}, "structures_in_r²SCAN": {"about": "Of the main states. Atoms are given in Å from the guest, with z along the line, and at the core y normal to {111}. The crystal's nearest neighbours are 2.07 Å apart. A Löwdin charge depends on its basis, and suits only a comparison of the two places.", "clean_core": {"period_ang": 6.77, "in_6.77_ang_of_line": {"rings_of_3_4_5_or_7_atoms": {"5": 4, "7": 8}, "atoms_without_their_four_usual_neighbours": {"As bonded to 1 As and 3 B": 4}}, "shortest_and_longest_bonds_ang": {"B–As": [2.02, 2.24], "As–As": [2.54, 2.55]}, "least_and_greatest_bond_angle_deg": [94, 134]}, "at_the_core": {"ang_from_the_core's_middle": 0.4, "side": "level with its middle", "clean_site's_Voronoi_volume_percent_over_the_crystal's": 1.2, "clean_site's_neighbours": {"As": 4}, "electron's_potential_energy_at_the_clean_site_over_the_far_atoms'_eV": -0.84, "nearest_atoms": "5 As at 2.33–2.57 Å", "ang_off_its_site": 0.73, "host_atoms_that_moved_over_0.3_bonds": 2, "Lowdin_charge_e": 0.73, "moment_added_to_the_cell_muB": 2.0, "guest's_Hirshfeld_moment_muB": 2.77, "charge_correction_eV": 0.1, "atoms": ["Cr 0.00 0.00 0.00", "As -0.36 -0.52 2.25", "As -0.36 -0.51 -2.25", "As 0.12 2.42 0.00", "As -2.52 -0.43 0.00", "As 2.54 -0.36 0.01", "B 0.00 -2.49 -1.79", "B 0.00 -2.50 1.79", "As 0.94 -3.09 0.00", "B -0.91 3.04 1.71", "B -0.91 3.04 -1.71", "B 0.78 0.39 -3.58", "B 0.78 0.39 3.58", "B -2.76 -2.48 0.00"]}, "in_the_perfect_crystal": {"nearest_atoms": "4 As at 2.30 Å", "ang_off_its_site": 0.01, "host_atoms_that_moved_over_0.3_bonds": 0, "Lowdin_charge_e": 0.7, "moment_added_to_the_cell_muB": 2.0, "guest's_Hirshfeld_moment_muB": 2.46, "charge_correction_eV": 0.09, "atoms": ["Cr 0.00 0.00 0.00", "As 1.10 -0.78 1.87", "As 1.09 -0.78 -1.87", "As 0.01 2.30 0.00", "As -2.17 -0.78 0.00", "B 0.00 0.00 3.43", "B 0.00 0.00 -3.43", "B -0.99 2.80 1.73", "B -0.99 2.80 -1.73", "B -2.97 0.00 1.73", "B -2.97 0.00 -1.73", "B 2.00 2.80 0.00", "B -1.98 -2.83 0.00", "B 3.00 0.00 1.71", "B 3.00 0.00 -1.71", "B 1.00 -2.83 1.71", "B 1.00 -2.83 -1.71"]}}, "notes_on_the_results": {"doubts": ["Atoms over two bonds from the defect moved by up to 0.9 Å, so the core has shifted or been rebuilt, and the value holds for one defect in each 14 Å of line."]}, "run_times": ["r²SCAN relaxation of the host alone in the dipole's cell, with a search for lower electronic states, in our DFT code (576 atoms): 20 s on one H100.", "a search of a defect's sites and shapes, with the learned potential PET-OMat, 2 runs (576 atoms): 242 to 385 s each on 16 vCPUs (AMD EPYC 9755).", "r²SCAN relaxation of the defect in the dipole's cell, with a search for lower electronic states, in our DFT code, 14 runs (576 atoms): 33 to 62 s each on one H100.", "relaxations with a learned potential, and not DFT, 8 runs (576 atoms): 6 to 12 s each on one shared H100.", "r²SCAN relaxation of the host after the guest has left, in the dipole's cell, with a search for lower electronic states, in our DFT code, 6 runs (576 atoms): 22 to 26 s each on one H100.", "HSE06 single point of the defect in the dipole's cell, with a search for lower electronic states, in our DFT code, 3 runs (576 atoms): 49 to 96 s each on one H100.", "HSE06 single point of the host alone in the dipole's cell, with a search for lower electronic states, in our DFT code (576 atoms): 34 s on one H100.", "r²SCAN relaxation of carriers that the clean core traps, in the dipole's cell, with a search for lower electronic states, in our DFT code, 2 runs (576 atoms): 22 s each on one H100.", "HSE06 single point of carriers that the clean core traps, in the dipole's cell, with a search for lower electronic states, in our DFT code (576 atoms): 34 s on one H100.", "dielectric-dependent r²SCAN hybrid single point of the defect in the dipole's cell, with a search for lower electronic states, in our DFT code (576 atoms): 73 s on one H100.", "dielectric-dependent r²SCAN hybrid single point of the host alone in the dipole's cell, with a search for lower electronic states, in our DFT code (576 atoms): 42 s on one H100.", "r²SCAN relaxation of the host alone in the perfect supercell, with a search for lower electronic states, in our DFT code (576 atoms): 20 s on one H100.", "r²SCAN relaxation of the defect in the perfect supercell, with a search for lower electronic states, in our DFT code, 7 runs (576 atoms): 33 to 65 s each on one H100.", "HSE06 single point of the defect in the perfect supercell, with a search for lower electronic states, in our DFT code, 3 runs (576 atoms): 51 to 106 s each on one H100.", "HSE06 single point of the host alone in the perfect supercell, with a search for lower electronic states, in our DFT code (576 atoms): 38 s on one H100.", "dielectric-dependent r²SCAN hybrid single point of the defect in the perfect supercell, with a search for lower electronic states, in our DFT code (576 atoms): 57 s on one H100.", "dielectric-dependent r²SCAN hybrid single point of the host alone in the perfect supercell, with a search for lower electronic states, in our DFT code (576 atoms): 47 s on one H100."]}